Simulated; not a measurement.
{"series": "The residual resistivity of amorphous Ru–Mo–N with about 10 at.% N", "what_changes": "the share of Mo, in place of Ru", "about": "These values are gathered from the members' own records, and the series may have further members that aren't given here. A pair of members is compared in the methods that have both. The methods disagree on it if two put it in opposite orders, each by more than any stated margin, and it's otherwise too close to tell if one is within that margin. Signs are counted likewise. A percentage is null where the mean size is within the margin. Agreement between methods doesn't show that they're right.", "quantities": [{"quantity": "the residual resistivity, in µΩ·cm", "methods_and_checks": ["The Kubo–Greenwood formula on plane-wave DFT in VASP, with our own extrapolation from an added scattering rate η to none, in three glasses of about 140 atoms that a learned potential quenched, with their atoms at rest after relaxations by a learned potential and then PBEsol. The cells' scatter leaves a value unsure by several per cent or more, in all the methods alike, so close members' order is unsure. We haven't tested the size of the glass's cell, or the speed of its quench. This method missed its lab check on glasses. r²SCAN (or PBEsol, for one with moments) was off by a factor of 1.5 on average, where our limit for passing is 1.35, against the measured resistivities of 14 amorphous alloys of transition metals with Si, Al or N. It was too low for 12 of them, and sevenfold too low for the richest in Si. It also put two of Ti with Si in the wrong order, among three pairs that differ only in composition. All were of two elements, only one had N, and none had Cu, Ru, Rh, Ir, B, C, O or two transition metals."], "members": [{"member": "17.9 at.% Mo", "r²SCAN": 114.0, "PBEsol": 110.0, "LDA": 109.0}, {"member": "35.7 at.% Mo", "r²SCAN": 117.0, "PBEsol": 112.0, "LDA": 111.0}, {"member": "54.3 at.% Mo", "note": "A glass began to crystallise in its first quench, and was cooled again faster.", "r²SCAN": 117.0, "PBEsol": 112.0, "LDA": 111.0}], "agreement": {"margin": 10.0, "all methods": {"on_each_member's_sign": {"agree": 3, "disagree": 0}, "on_each_pair's_order": {"agree": 0, "disagree": 0, "too_close_to_tell": 3}}, "PBEsol against r²SCAN": {"on_each_member's_sign": {"agree": 3, "disagree": 0}, "on_each_pair's_order": {"agree": 0, "disagree": 0, "too_close_to_tell": 3}, "mean_difference": -4.67, "mean_absolute_difference_as_percent_of_the_mean_size": 4.0, "mean_absolute_difference_in_changes_between_members_as_percent_of_their_mean_size": null}, "LDA against r²SCAN": {"on_each_member's_sign": {"agree": 3, "disagree": 0}, "on_each_pair's_order": {"agree": 0, "disagree": 0, "too_close_to_tell": 3}, "mean_difference": -5.67, "mean_absolute_difference_as_percent_of_the_mean_size": 4.9, "mean_absolute_difference_in_changes_between_members_as_percent_of_their_mean_size": null}}}]}